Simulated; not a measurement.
{"material": "amorphous SiO₂/largely crystalline HfO₂ with an oxide layer of 50% Sr and 50% Ta", "family": "dipole layers between amorphous silica and largely crystalline hafnia", "design": {"dopant": "Ta", "codopant": "Sr", "share": 50}, "added_cations_1e14_per_cm2": {"Sr": 3.63, "Ta": 3.63}, "method": "Learned potentials made this structure. NEP89 quenched the two films, and PET-MAD relaxed them, and then, with every mass set to 25 u, melted the middle of the stack at 5000 K, held it at 3200 K for 4.5 ps, cooled it to 1400 K in 9 ps and then to 100 K, and relaxed it. r²SCAN at 500 eV (PAW, Γ point, dipole correction) then relaxed it for up to 12 steps, towards 0.12 eV/Å. Atoms tagged 0 stayed where the potentials put them, and those tagged 2 moved as one body. The undoped stacks' and crystalline oxides' values were calculated beforehand in the DFT code, with the same PAW files. A threshold shift is the vacuum step of a blank, which is the same stack with a layer of HfO₂, less this stack's.", "check_against_measurements": "This method missed its check: for six elements, differences between mean shifts were 0.32 V off, where 0.25 was allowed and predicting no change gives 0.44. That supports a large change's direction, and not its size. The other quantities are unchecked. Measured with Sr alone, in other stacks: the most negative of five caps of unknown dose (Kirsch et al., Applied Physics Letters, 2008), whose shifts were 0.25 to 0.6 V in size (Sivasubramani et al., VLSI Symposium 2007).", "limits": "There is no silicon channel, gate metal or fixed charge, and the layer was put at the interface by hand. The potentials have no explicit long-range electrostatics. PET-MAD's energies favour large dipoles more than r²SCAN's do, so it probably exaggerates differences between layers. The slab's free faces can set its gap. The melt's height is fixed by an assumed volume for each oxide, which the added thickness mostly repeats.", "note": "This is one small glass. Its step scatters from glass to glass by 0.6 to 1.2 V, depending on the layer, so only the mean of many is a prediction. A state's shares are as the DFT code divides it among the atoms, and another division would give other shares.", "zero_of_the_shifts": "The blank only adds HfO₂ to HfO₂, which should shift nothing, yet its vacuum step lies 0.26 ± 0.05 V from that of the stack with no layer, for an unknown cause. So the zero of these shifts is unsure by about that much, and those from the blank were mostly more negative than the measured ones.", "threshold_shift_of_all_cells_V": {"mean": -0.627, "standard_error": 0.074, "cells": 128, "mean_from_the_stack_with_no_layer": -0.362}, "r2SCAN": {"vacuum_step_hafnia_less_silica_eV": -0.84, "slab_gap_eV": 3.95, "highest_filled_state_shares": {"O": 0.94, "Si": 0.0, "Hf": 0.05, "Sr": 0.0, "Ta": 0.0}, "lowest_empty_state_shares": {"O": 0.35, "Si": 0.01, "Hf": 0.11, "Sr": 0.01, "Ta": 0.52}, "threshold_shift_V": -1.065, "largest_force_left_eV_per_angstrom": 0.05, "dopants": {"Sr": {"effective_coordination_number": 5.55, "oxygen_bond_angstrom": 2.545, "share_of_its_oxygens_on_Si": 0.25, "share_of_its_oxygens_on_Hf": 0.65}, "Ta": {"effective_coordination_number": 4.8, "oxygen_bond_angstrom": 1.924, "share_of_its_oxygens_on_Si": 0.32, "share_of_its_oxygens_on_Hf": 0.53}}, "Si_O_Si_bridges": 44, "oxygens_on_one_Si": 8, "O_O_bonds": 0}, "structure_from_the_learned_potentials": {"cell_angstrom": [10.5, 10.5, 30.0], "elements": "O O O O O Si O Si O O O O Si O Si O Si O Si O O O O Si O Si Si Si O Si O O O Si O Si Si O Si Si O O Si O O Si O Si O O O O O O O Si Si O O O O Si O O O O O O Si O O Si O Hf O O O O Hf Hf O O Hf O O Hf O O Hf O Hf O O O O O Hf O Hf O O O O O O O Hf O O O Hf Hf Hf O O Hf O Hf Hf O O O Hf Hf Hf O O O O O O Hf Hf Hf O O Hf O O O O O O Hf Sr O O Sr O O O O Sr O Ta O O O Ta O Sr Ta O O O Ta", "tags": "0001011101010110011000000001011011100000001011011100110001011111101111011222212112112211212122221211222212212112211212122211112221121112111112121111111111111111111111", "positions_angstrom": [[1.98, 3.914, 8.215], [7.871, 2.614, 8.333], [5.545, 5.747, 6.837], [5.212, 8.067, 10.765], [4.013, 0.08, 6.257], [2.187, 5.354, 11.234], [5.611, 4.914, 10.982], [0.237, 6.372, 13.076], [9.98, 6.447, 5.455], [9.72, 3.628, 12.794], [4.756, 4.007, 8.604], [6.391, 0.846, 12.171], [0.583, 4.335, 8.944], [7.18, 9.593, 10.307], [2.199, 1.166, 12.332], [0.914, 9.46, 9.194], [7.845, 2.907, 6.718], [1.551, 5.396, 12.739], [2.129, 10.386, 9.759], [8.814, 4.104, 6.196], [8.344, 1.584, 5.882], [6.611, 7.559, 8.514], [1.002, 4.284, 5.801], [5.262, 9.753, 6.873], [1.362, 9.98, 6.68], [8.335, 0.04, 6.405], [10.143, 5.045, 6.295], [0.215, 2.811, 13.749], [5.351, 8.254, 6.249], [5.853, 4.761, 12.599], [1.55, 2.509, 12.909], [2.798, 0.661, 8.508], [9.566, 6.108, 11.878], [7.704, 0.17, 11.476], [3.803, 1.208, 12.536], [9.176, 7.733, 6.093], [5.084, 4.227, 7.035], [10.095, 8.07, 7.39], [2.203, 3.553, 6.627], [0.196, 9.522, 7.746], [6.27, 3.27, 6.467], [4.989, 9.603, 8.46], [5.178, 1.893, 12.085], [9.394, 0.018, 7.66], [8.556, 1.316, 10.635], [4.638, 3.887, 10.183], [2.123, 1.965, 6.322], [3.682, 8.112, 11.348], [0.18, 9.402, 15.159], [5.064, 2.364, 10.536], [6.756, 10.362, 6.744], [8.835, 9.25, 5.476], [2.938, 6.744, 10.914], [1.724, 1.056, 10.788], [10.26, 2.956, 9.117], [2.582, 0.539, 6.909], [6.294, 7.138, 6.966], [3.07, 9.381, 10.574], [7.734, 7.048, 6.286], [3.568, 8.351, 12.952], [8.406, 3.966, 10.555], [8.828, 4.642, 11.953], [7.472, 4.978, 12.774], [9.861, 6.177, 14.376], [9.879, 1.506, 14.226], [10.331, 5.324, 7.898], [3.185, 4.13, 10.891], [0.903, 5.135, 10.28], [8.766, 2.63, 9.68], [5.45, 3.221, 12.998], [3.7, 4.014, 6.218], [6.003, 8.749, 9.499], [3.359, 2.402, 18.911], [1.767, 7.389, 23.017], [5.265, 0.706, 24.545], [0.017, 1.019, 22.719], [5.264, 3.513, 24.483], [3.597, 5.158, 18.85], [8.768, 2.138, 23.012], [3.651, 8.876, 16.919], [9.078, 3.553, 16.627], [1.765, 0.706, 24.54], [3.572, 3.669, 20.397], [7.348, 2.758, 18.494], [5.268, 8.766, 24.491], [5.268, 7.39, 23.022], [8.785, 0.584, 16.578], [1.824, 10.183, 20.629], [3.518, 10.054, 24.116], [1.806, 7.588, 20.871], [0.019, 10.056, 24.115], [3.503, 7.694, 18.842], [3.516, 1.02, 22.725], [8.767, 5.953, 24.542], [5.262, 5.952, 24.545], [7.021, 8.798, 22.54], [1.749, 1.19, 19.106], [0.017, 6.272, 22.723], [6.7, 8.061, 16.83], [5.232, 7.638, 20.902], [1.765, 5.952, 24.538], [3.516, 6.273, 22.722], [1.763, 3.513, 24.478], [7.016, 6.274, 22.73], [10.359, 0.058, 19.122], [3.51, 3.542, 22.528], [0.014, 4.802, 24.107], [1.542, 4.88, 20.423], [0.016, 8.793, 22.537], [8.791, 8.224, 20.815], [10.307, 3.769, 20.536], [3.513, 4.803, 24.109], [5.266, 2.138, 23.016], [8.743, 4.897, 20.409], [0.78, 3.66, 15.016], [7.018, 10.056, 24.121], [5.318, 2.482, 20.806], [1.766, 2.138, 23.009], [6.904, 9.018, 20.424], [1.77, 8.764, 24.486], [8.765, 3.514, 24.481], [0.012, 3.544, 22.524], [1.878, 6.326, 19.145], [5.183, 6.348, 19.316], [8.825, 1.265, 18.532], [8.723, 2.309, 20.828], [7.015, 3.547, 22.53], [7.017, 1.023, 22.731], [8.768, 8.765, 24.494], [1.442, 1.902, 17.08], [7.555, 10.49, 19.25], [7.015, 4.803, 24.114], [7.021, 3.759, 20.396], [3.49, 9.106, 20.402], [5.161, 10.128, 20.387], [8.772, 0.707, 24.542], [0.147, 8.888, 20.318], [1.716, 2.364, 20.864], [5.282, 4.971, 20.769], [5.494, 9.66, 16.935], [0.417, 7.675, 18.718], [3.525, 8.796, 22.535], [2.333, 7.586, 15.688], [8.768, 7.392, 23.022], [7.671, 7.431, 13.27], [3.071, 10.182, 18.405], [5.218, 5.889, 13.504], [5.328, 1.128, 18.491], [6.631, 5.084, 18.707], [7.81, 6.238, 16.583], [4.985, 7.124, 16.666], [8.436, 9.974, 12.786], [3.87, 5.384, 15.381], [10.417, 2.744, 18.785], [0.474, 3.459, 16.888], [1.62, 10.417, 13.128], [0.858, 7.847, 13.036], [6.719, 7.807, 18.798], [2.134, 8.893, 14.157], [1.096, 5.132, 17.513], [10.251, 7.21, 16.41], [7.387, 4.432, 17.078], [3.152, 9.968, 15.344], [5.96, 4.019, 16.093], [7.945, 8.798, 15.308], [9.156, 10.345, 14.879]]}, "structure_after_r2SCAN": {"cell_angstrom": [10.5, 10.5, 30.0], "elements": "O O O O O Si O Si O O O O Si O Si O Si O Si O O O O Si O Si Si Si O Si O O O Si O Si Si O Si Si O O Si O O Si O Si O O O O O O O Si Si O O O O Si O O O O O O Si O O Si O Hf O O O O Hf Hf O O Hf O O Hf O O Hf O Hf O O O O O Hf O Hf O O O O O O O Hf O O O Hf Hf Hf O O Hf O Hf Hf O O O Hf Hf Hf O O O O O O Hf Hf Hf O O Hf O O O O O O Hf Sr O O Sr O O O O Sr O Ta O O O Ta O Sr Ta O O O Ta", "tags": "0001011101010110011000000001011011100000001011011100110001011111101111011222212112112211212122221211222212212112211212122211112221121112111112121111111111111111111111", "positions_angstrom": [[1.98, 3.914, 8.215], [7.871, 2.614, 8.333], [5.545, 5.747, 6.837], [5.192, 8.096, 10.774], [4.013, 0.08, 6.257], [2.166, 5.42, 11.193], [5.624, 4.881, 10.957], [0.12, 6.45, 12.915], [9.98, 6.447, 5.455], [9.784, 3.633, 12.548], [4.756, 4.007, 8.604], [6.353, 0.87, 12.116], [0.583, 4.335, 8.944], [7.161, 9.616, 10.26], [2.16, 1.194, 12.284], [0.914, 9.46, 9.194], [7.845, 2.907, 6.718], [1.503, 5.519, 12.686], [2.108, 10.418, 9.757], [8.814, 4.104, 6.196], [8.344, 1.584, 5.882], [6.611, 7.559, 8.514], [1.002, 4.284, 5.801], [5.262, 9.753, 6.873], [1.362, 9.98, 6.68], [8.335, 0.04, 6.405], [10.143, 5.045, 6.295], [0.18, 2.86, 13.629], [5.351, 8.254, 6.249], [5.838, 4.728, 12.576], [1.589, 2.548, 12.921], [2.798, 0.661, 8.508], [9.454, 6.128, 11.735], [7.66, 0.201, 11.414], [3.761, 1.146, 12.529], [9.176, 7.733, 6.093], [5.084, 4.227, 7.035], [10.095, 8.07, 7.39], [2.203, 3.553, 6.627], [0.196, 9.522, 7.746], [6.27, 3.27, 6.467], [4.989, 9.603, 8.46], [5.106, 1.877, 12.061], [9.394, 0.018, 7.66], [8.541, 1.337, 10.611], [4.606, 3.89, 10.178], [2.123, 1.965, 6.322], [3.643, 8.142, 11.324], [0.0, 9.452, 15.014], [4.957, 2.349, 10.519], [6.756, 10.362, 6.744], [8.835, 9.25, 5.476], [2.917, 6.792, 10.811], [1.723, 1.148, 10.723], [10.26, 2.956, 9.117], [2.582, 0.539, 6.909], [6.294, 7.138, 6.966], [3.067, 9.439, 10.574], [7.734, 7.048, 6.286], [3.432, 8.328, 12.922], [8.321, 3.995, 10.462], [8.776, 4.644, 11.856], [7.463, 4.866, 12.78], [9.732, 6.259, 14.209], [9.808, 1.578, 14.087], [10.331, 5.324, 7.898], [3.169, 4.191, 10.898], [0.883, 5.167, 10.256], [8.759, 2.646, 9.665], [5.361, 3.211, 12.969], [3.7, 4.014, 6.218], [5.987, 8.747, 9.493], [3.016, 2.563, 18.644], [1.425, 7.557, 22.763], [4.922, 0.874, 24.29], [-0.326, 1.187, 22.464], [4.921, 3.681, 24.228], [3.252, 5.309, 18.607], [8.425, 2.307, 22.758], [3.375, 8.992, 16.747], [8.757, 3.696, 16.336], [1.422, 0.874, 24.285], [3.229, 3.82, 20.137], [7.024, 2.894, 18.227], [4.926, 8.934, 24.236], [4.926, 7.558, 22.767], [8.542, 0.724, 16.37], [1.501, 10.338, 20.395], [3.175, 10.223, 23.862], [1.475, 7.747, 20.629], [-0.324, 10.225, 23.86], [3.176, 7.839, 18.615], [3.174, 1.188, 22.47], [8.425, 6.122, 24.288], [4.92, 6.12, 24.29], [6.678, 8.966, 22.285], [1.424, 1.325, 18.872], [-0.326, 6.44, 22.468], [6.413, 8.175, 16.619], [4.906, 7.789, 20.638], [1.423, 6.121, 24.283], [3.174, 6.441, 22.468], [1.421, 3.681, 24.223], [6.674, 6.442, 22.475], [10.028, 0.212, 18.916], [3.168, 3.711, 22.273], [-0.328, 4.97, 23.852], [1.203, 5.046, 20.205], [-0.326, 8.961, 22.282], [8.46, 8.379, 20.573], [9.967, 3.942, 20.29], [3.17, 4.971, 23.854], [4.923, 2.307, 22.761], [8.398, 5.057, 20.146], [0.614, 3.815, 14.862], [6.676, 10.224, 23.866], [4.98, 2.636, 20.539], [1.423, 2.306, 22.754], [6.572, 9.155, 20.178], [1.428, 8.932, 24.232], [8.423, 3.683, 24.226], [-0.331, 3.712, 22.269], [1.548, 6.48, 18.923], [4.858, 6.492, 19.044], [8.5, 1.392, 18.316], [8.378, 2.47, 20.577], [6.672, 3.715, 22.275], [6.674, 1.192, 22.476], [8.426, 8.933, 24.24], [1.042, 1.984, 16.867], [7.214, 10.616, 18.982], [6.672, 4.972, 23.859], [6.685, 3.911, 20.136], [3.168, 9.262, 20.17], [4.838, 10.275, 20.129], [8.429, 0.875, 24.287], [-0.181, 9.046, 20.086], [1.381, 2.524, 20.605], [4.954, 5.127, 20.496], [5.213, 9.765, 16.713], [0.102, 7.85, 18.486], [3.183, 8.965, 22.28], [2.078, 7.658, 15.539], [8.426, 7.56, 22.768], [7.544, 7.363, 13.26], [2.773, 10.33, 18.18], [5.232, 5.928, 13.411], [4.997, 1.283, 18.234], [6.303, 5.22, 18.422], [7.449, 6.323, 16.249], [4.692, 7.22, 16.516], [8.382, 10.014, 12.719], [3.607, 5.515, 15.133], [10.054, 2.899, 18.557], [0.128, 3.589, 16.696], [1.447, 10.444, 12.95], [0.67, 7.941, 12.803], [6.447, 7.916, 18.564], [1.907, 8.935, 14.018], [0.697, 5.27, 17.357], [9.91, 7.312, 16.255], [7.034, 4.517, 16.809], [2.873, 10.077, 15.174], [5.6, 4.073, 15.855], [7.776, 8.894, 15.189], [8.998, 10.432, 14.713]]}, "run_times": ["melt and quench of 2 cells with the learned potential PET-MAD, 64 runs (166 atoms): 3,141 to 6,192 s each on 4 vCPUs (AMD EPYC).", "r²SCAN relaxation, 128 runs (166 atoms): 117 to 1,399 s each on 16 vCPUs (AMD EPYC, Intel Xeon).", "HSE06 single point, 4 runs (166 atoms): 472 to 750 s each on 16 vCPUs (AMD EPYC, Intel Xeon)."]}